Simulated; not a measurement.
{"formula": "BaCaPtSi3", "space_group": "Fmmm", "property": "orbital make-up of the electronic states", "method": {"name": "r²SCAN, with Löwdin's projections of the states", "program": "our DFT code", "known_error": "In our tests on 61 crystals, our DFT code and VASP agreed within 0.05 eV on a centre and 1 point on a share nine times in ten, but another choice of orbitals often changes a share by 10 to 60% of itself, and typically moves a centre by 0.1 eV, or by 0.3 for an early metal's d and 0.7 for a metal's p."}, "notes": ["Our DFT code projects the states on free atoms' orbitals, made orthogonal by Löwdin's method, and our own script averages over energy, so counts and shares are approximate.", "A shell's centre is the mean energy of the middle 80% of its filled states, over all its element's atoms, and its marks are the means around their 10% and 90% points. Its count includes its share of the bonds, so a formally empty shell has one too.", "Energies are from the Fermi level, and states are counted down to −12 eV, or −17 for Ba 5p and Si 3p. A shell may have gaps between its marks, so its centre is a mean and needn't be a level. Weight in a distant band can pull a mark far out, and the centre too.", "Densities of states are of both spins, and are converged to about 5%, except beside narrow peaks and in dips. Those at the Fermi level are averaged over about 0.1 eV, so beside a steep edge they take in its tail.", "The rest of the states lies in shells that aren't named, such as most elements' outer s, or in no orbital, as between the atoms. Most metals' empty p shells aren't projected on, so their neighbours' counts and shares take in part of that weight.", "The empty d shells of Ba and Ca are projected on for the shares, and not for the counts.", "The d shells of Ba and Ca are wide enough to take in part of the neighbours' states, so their weight at the Fermi level can be too high.", "These states are calculated without spin–orbit coupling, which would split Ba 5p and Pt 5d."], "values": {"filled_shells": {"Ba 5p": {"electrons_per_atom": 6.0, "centre_eV": -13.13, "lower_mark_eV": -13.4, "upper_mark_eV": -11.5}, "Pt 5d": {"electrons_per_atom": 9.2, "centre_eV": -3.47, "lower_mark_eV": -5.1, "upper_mark_eV": -1.7}, "Si 3p": {"electrons_per_atom": 3.3, "centre_eV": -2.83, "lower_mark_eV": -7.0, "upper_mark_eV": -0.6}}, "states_at_the_fermi_level_per_eV_per_atom": 0.38, "mean_states_per_eV_per_atom_in_ranges_from_the_fermi_level": {"−1.5 to 0 eV": 0.59, "−0.3 to 0 eV": 0.4, "0 to 0.3 eV": 0.39, "0 to 1.5 eV": 0.31}, "shares_at_the_fermi_level_percent": {"Si 3p": 50, "Ba 5d": 18, "Pt 5d": 11, "Ca 3d": 10, "the rest": 11}, "states_at_the_fermi_level_per_eV_per_atom_of_its_element": {"Ba 5d": 0.43, "Ca 3d": 0.22, "Pt 5d": 0.25, "Si 3p": 0.39}}, "structure": {"cell": {"a": 8.302, "b": 9.493, "c": 14.309}, "sites": [["Ba", "8h", 0, 0.2477, 0], ["Ca", "8f", 0.25, 0.25, 0.25], ["Pt", "8i", 0, 0, 0.1692], ["Si", "8i", 0, 0, 0.3313], ["Si", "16n", 0.2498, 0, 0.0878]], "relaxed_in": "r²SCAN", "starting_structure": "a calculated one from the Open Quantum Materials Database"}, "ground_state": {"method": "r²SCAN", "program": "our DFT code", "energy_above_hull_meV_per_atom": 44, "magnetic_order": "none"}, "notes_on_the_results": {"notes": ["Within 1.5 eV of the Fermi level the density of states, per eV and atom and averaged over about 0.1 eV, is highest (0.81) at −1.20 eV. It stays above half of that from −2.08 to −0.18 eV, which reaches beyond those 1.5 eV. Within 1.5 eV of the Fermi level it is lowest (0.18) at +0.50 eV."]}, "run_times": {"this_property": ["Our DFT code, r²SCAN single point with density of states, 2 runs (12 atoms, 6×6×6 k-mesh, 12×12×12 k-mesh for the density of states): 34 to 36 s each on 16 vCPUs (AMD EPYC).", "Of these, the runs added for the analysis of the shells (methods run: r²SCAN) used 9.1 vCPU-minutes.", "Of these, the runs added for the analysis of the Fermi level (methods run: r²SCAN) used 9.6 vCPU-minutes.", "A calculation may also rest on runs that weren't added for it."]}}